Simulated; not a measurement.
{"formula": "GePTe", "space_group": "Pnna", "property": "spin–orbit splittings at the band edges", "method": {"name": "r²SCAN with spin–orbit coupling", "program": "dft", "known_error": "In our tests on 11 semiconductors with no atom heavier than tellurium, r²SCAN's split-off energies were typically 5% under the measured ones (in Carrier and Wei, arXiv:cond-mat/0403409), while its gaps are usually too narrow, and its spin splittings have had only one test against measurement (Sakano et al., arXiv:1205.3005)."}, "notes": ["The bands, and so the gap, were made self-consistent with spin–orbit coupling, with no atom moved.", "The crystal has an inversion, which with time reversal keeps every level twofold, so no band's spins are split.", "Coordinates of k are in the reciprocal axes of the conventional cell.", "The remaining notes are on the crystal's structure and ground state.", "Without spin–orbit coupling, a narrow gap in r²SCAN+rVV10 of a compound of Sb, Te, Hg or Tl can be too wide as well as too narrow."], "caution": "The crystal's structure or ground state is in some doubt; see the notes after the results.", "values": {"r²SCAN_gap_without_the_coupling_eV": 1.17, "r²SCAN_gap_with_the_coupling_eV": 1.16, "valence_top_at": "near k = (0.5, 0.08, 0.5)", "conduction_bottom_at": "Γ", "valence_spin_splitting_meV": 0, "valence_spin_splitting_coefficient_α_eV_Å": 0, "conduction_spin_splitting_meV": 0, "conduction_spin_splitting_coefficient_α_eV_Å": 0}, "structure": {"cell": {"a": 5.113, "b": 10.127, "c": 13.386}, "sites": [["Ge", "4c", 0.25, 0, 0.2173], ["Ge", "4d", 0.7279, 0.25, 0.25], ["P", "8e", 0.0811, 0.5685, 0.8321], ["Te", "8e", 0.068, 0.6801, 0.3981]], "relaxed_in": "r²SCAN+rVV10", "starting_structure": "a guess, made by putting other elements into a known structure and scaling its cell"}, "ground_state": {"method": "r²SCAN+rVV10", "program": "dft", "energy_above_hull_meV_per_atom": 45, "magnetic_order": "none"}, "notes_on_the_results": {"notes": ["Without the coupling, neither edge is a threefold level that lies clear of the other bands, so no split-off energy is given.", "The remaining notes are on the crystal's structure and ground state.", "The crystal's relaxation moved far from the starting structure."]}, "run_times": {"this_property": ["r²SCAN single point (24 atoms, 16 k-points): 20 s on 4 vCPUs (AMD EPYC).", "r²SCAN single point (24 atoms, 60 k-points): 11 s on 16 vCPUs (AMD EPYC).", "r²SCAN single point with band energies (24 atoms, 16 k-points, bands at 37 k-points): 17 s on 16 vCPUs (AMD EPYC).", "r²SCAN single point with band energies, 2 runs (24 atoms, 16 k-points): 27 s (bands at 7 k-points) and 29 s (bands at 8 k-points) on 4 vCPUs (AMD EPYC).", "r²SCAN+SOC single point with band energies (24 atoms, 16 k-points, with a search for the band edges over many further k-points): 39 s on 16 vCPUs (AMD EPYC).", "Together these used 23 vCPU-minutes."]}}